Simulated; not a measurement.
{"formula": "ScGa", "space_group": "Cmcm", "property": "plasma frequency and Fermi velocity", "method": {"name": "r²SCAN", "program": "The DFT code and BoltzTraP2 26.3.1", "known_error": "In our tests on 28 metals, its plasma frequencies missed the measured ones by 13% in the median and were mostly too high, most of all in the magnets Fe and FeSn, at 1.7 and 2.6 times the measured."}, "notes": ["BoltzTraP2 interpolated the bands from 406 irreducible k-points. The sums over the Fermi surface are at 300 K, without spin–orbit coupling. The plasma frequency is Drude's, unscreened. All electrons are taken to have one mean free path λ, which isn't calculated. Correlations that make electrons heavier are left out.", "These are the figures of the magnetic order that is given, and can change much with that order."], "caution": "The crystal's structure or ground state is in some doubt; see the notes after the results.", "values": {"plasma_frequency_eV": 3.52, "rms_fermi_velocity_1e5_m_per_s": 3.85, "resistivity_times_mean_free_path_1e-16_ohm_m2": 16.2, "lowest_plasma_frequency_eV": 2.92, "highest_plasma_frequency_eV": 3.9, "resistivity_times_mean_free_path_along_best_axis_1e-16_ohm_m2": 12.7, "resistivity_times_mean_free_path_along_worst_axis_1e-16_ohm_m2": 22.6, "spin_polarisation_of_current_percent": 30}, "structure": {"cell": {"a": 4.039, "b": 10.174, "c": 3.876}, "sites": [["Sc", "4c", 0, 0.1381, 0.25], ["Ga", "4c", 0, 0.4199, 0.25]], "relaxed_in": "r²SCAN", "starting_structure": "a measured one from the Crystallography Open Database"}, "ground_state": {"method": "r²SCAN", "program": "dft", "energy_above_hull_meV_per_atom": 0, "magnetic_order": "ferromagnetic", "kind_of_order_is_decided_in_this_method": false}, "notes_on_the_results": {"notes": ["The plasma frequency is 3.90 eV along c, 3.65 along a and 2.92 along b, with a root mean square of 3.52.", "The resistivity times λ is 12.7 × 10⁻¹⁶ Ω m² along c, 16.0 along a and 22.6 along b, with a harmonic mean of 16.2.", "The mean plasma frequency is 2.84 eV for the majority spin and 2.08 eV for the minority spin, which add in squares. In these sums the two spins have 0.40 and 0.23 states per eV and atom, with root-mean-square velocities of 3.91 and 3.74 × 10⁵ m/s. With one relaxation time, the current's spin polarisation is 30%, in favour of the majority spin.", "The remaining notes are on the crystal's structure and ground state.", "Learned potentials relaxed some other structures of this formula and put them higher, and DFT didn't calculate them, so one may still be lower.", "The magnetic order is undecided, since the lowest states are too close to rank with confidence. DFT often gives a metal weak moments that the real one lacks, so this one's may not be real."]}, "run_times": {"this_property": ["r²SCAN single point with band energies, 3 runs (4 atoms, 2,646 k-points, spin-polarised): from 19 s (bands at 320 k-points) to 53 s (bands at 161 k-points) on 16 vCPUs, summing to 1.7 min.", "BoltzTraP2, band interpolation and Boltzmann transport, 2 runs (4 atoms, 10 bands): 7 s (161 irreducible k-points) and 7 s (406 irreducible k-points) on 4 vCPUs (Intel Xeon).", "Together these used 28 vCPU-minutes."]}}